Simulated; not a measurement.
{"formula": "WRhPt2", "space_group": "I-4m2", "property": "plasma frequency and Fermi velocity", "method": {"name": "r²SCAN", "program": "The DFT code and BoltzTraP2 26.3.1", "known_error": "In our tests on 28 metals, its plasma frequencies missed the measured ones by 13% in the median and were mostly too high, most of all in the magnets Fe and FeSn, at 1.7 and 2.6 times the measured."}, "notes": ["BoltzTraP2 interpolated the bands from 301 irreducible k-points. The sums over the Fermi surface are at 300 K, without spin–orbit coupling. The plasma frequency is Drude's, unscreened. All electrons are taken to have one mean free path λ, which isn't calculated. Correlations that make electrons heavier are left out."], "values": {"plasma_frequency_eV": 5.24, "rms_fermi_velocity_1e5_m_per_s": 4.85, "resistivity_times_mean_free_path_1e-16_ohm_m2": 9.28, "lowest_plasma_frequency_eV": 5.2, "highest_plasma_frequency_eV": 5.25, "resistivity_times_mean_free_path_along_best_axis_1e-16_ohm_m2": 9.02, "resistivity_times_mean_free_path_along_worst_axis_1e-16_ohm_m2": 9.84}, "structure": {"cell": {"a": 3.898, "c": 7.808}, "sites": [["W", "2a", 0, 0, 0], ["Rh", "2c", 0, 0.5, 0.25], ["Pt", "2b", 0, 0, 0.5], ["Pt", "2d", 0, 0.5, 0.75]], "relaxed_in": "r²SCAN", "starting_structure": "a calculated one from the Alexandria database"}, "ground_state": {"method": "r²SCAN", "program": "dft", "energy_above_hull_meV_per_atom": 27, "magnetic_order": "none"}, "notes_on_the_results": {"notes": ["The plasma frequency is 5.25 eV in the ab plane and 5.20 along c, with a root mean square of 5.24. On their own k-mesh, these sums have 0.66 states per eV and atom at the Fermi level.", "The resistivity times λ is 9.02 × 10⁻¹⁶ Ω m² in the ab plane and 9.84 along c, with a harmonic mean of 9.28.", "The remaining notes are on the crystal's structure and ground state.", "Another structure of this formula, one from Alexandria in space group Pmmn, lies 27 meV per atom below the crystal."]}, "run_times": {"this_property": ["r²SCAN single point with band energies, 3 runs (4 atoms, 800 k-points): from 11 s (bands at 114 k-points) to 19 s (bands at 301 k-points) on 4 vCPUs (Intel Xeon), summing to 48 s.", "BoltzTraP2, band interpolation and Boltzmann transport, 2 runs (4 atoms, 5 bands): 9 s (114 irreducible k-points) and 11 s (301 irreducible k-points) on 4 vCPUs (AMD EPYC).", "Together these used 4.5 vCPU-minutes."]}}